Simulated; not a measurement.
{"formula": "RbCr2PaO8", "space_group": "C2/m", "property": "magnetic ground state among collinear orders", "method": {"name": "r²SCAN", "program": "dft", "known_error": "On insulators without a U in our tests, it told rightly whether a magnet has a net moment or is an antiferromagnet in 124 of 135, missed measured ordered moments by 0.4 μB on average, and gave an order to 9 of 22 that really have none. Its competing phases and elements may have used any of our builds. Put on one zero, their energies agreed within 0.13 meV per atom in nine of ten, but about one magnetic run in fifty ended in another state."}, "notes": ["The moments are spins alone, and a site's is that within a sphere whose radius is about 0.4 of its atom's shortest bond.", "A label such as O2 counts that element's sites, in the structure's order.", "The values with spin–orbit coupling rest on a further run, with no atom moved and the spins started along c. All the others leave it out.", "Few compounds of Pa have been made, so a missing competing phase is likelier than usual."], "caution": "Some of these results are doubtful; see the notes after them.", "structure": {"cell": {"a": 10.06, "b": 5.696, "c": 7.834, "beta": 91.51}, "sites": [["Rb", "2a", 0, 0, 0], ["Cr", "4i", 0.332, 0, 0.2514], ["Pa", "2c", 0, 0, 0.5], ["O", "4i", 0.1808, 0, 0.3423], ["O", "4i", 0.3334, 0, 0.0482], ["O", "8j", 0.0772, 0.2581, 0.6727]], "relaxed_in": "r²SCAN", "starting_structure": "a calculated one from the Alexandria database"}, "values": {"magnetic_order": "ferromagnetic", "kind_of_order_is_decided_in_this_method": true, "net_moment_μB_per_formula_unit": 2.0, "magnetisation_T": 0.1, "site_moments_μB": {"Cr": 0.7, "Pa": 0.08, "O2": -0.05}, "with_spin_orbit": {"sizes_of_spin_moments_μB": {"Cr": 0.7}, "net_spin_moment_μB_per_formula_unit": 2.0}, "without_it_on_the_same_k_points": {"sizes_of_spin_moments_μB": {"Cr": 0.7}, "net_spin_moment_μB_per_formula_unit": 2.0}, "list_of_orders_from_another_structure_or_filling": [{"order": "parallel spins", "energy_meV_per_magnetic_atom": 0}, {"order": "spins opposed in none of the Cr–Cr pairs at 5.10 Å and all at 5.19 Å", "energy_meV_per_magnetic_atom": 2.8}, {"order": "spins opposed in 1/3 of the Cr–Cr pairs at 5.10 Å and 1/3 at 5.19 Å", "energy_meV_per_magnetic_atom": 10.9}, {"order": "spins opposed in 1/3 of the Cr–Cr pairs at 5.10 Å and 2/3 at 5.19 Å", "energy_meV_per_magnetic_atom": 12.2}, {"order": "spins opposed in all of the Cr–Cr pairs at 5.10 Å and none at 5.19 Å", "energy_meV_per_magnetic_atom": 13.1}]}, "ground_state": {"method": "r²SCAN", "program": "dft", "energy_above_hull_meV_per_atom": 113}, "notes_on_the_results": {"notes": ["By their coarse meshes of k-points, the list's energies can be several meV off.", "The runs in the list of orders had another structure, spin state or filling of the orbitals than the ground state, so their energies don't measure the coupling of its spins.", "The crystal's relaxation began in space group P-3m1 with 12 atoms in the primitive cell, and didn't keep that symmetry.", "This is the lowest state found from 16 collinear starts. The list's distances and energies, per Cr, are from rougher runs with fewer k-points, on the structure to which parallel spins first relaxed. With the two compared states relaxed and with the full k-points, the best other state (spins opposed in 1/3 of the pairs at 5.10 Å and 1/3 at 5.19 Å) lies 2.5 meV per Cr higher. The list leaves out further states, from +12.7 up.", "Parallel spins gain 51 meV per Cr on leaving the crystal's symmetry, under which the electrons share a degenerate level's orbitals equally. That comes from filling some of those orbitals rather than others, together with the distortion, and mostly from the filling if the atoms hardly move.", "Without a U, the gap in r²SCAN of a compound with moments on an open d shell can be several times too narrow."]}}